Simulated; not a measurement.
{"formula": "BaIrP", "space_group": "P2_13", "property": "phonon-limited electrical resistivity", "method": {"name": "Harmonic phonons and their coupling to the electrons by linear response in PBEsol, with spin–orbit coupling, and then the Boltzmann equation, whose result our own script scales to the converged plasma energy", "program": "dft", "known_error": "In our tests on 16 heavy metals it gave 0.6 to 1.3 times the measured resistivities, and typically 0.85 times."}, "notes": ["The mesh of phonons stands for a supercell 11 Å wide. The electrons' smearing of 0.4 eV, with which the phonons were calculated, can hide a weak charge-density wave. For the sums over the Fermi surface, the phonons and their coupling were interpolated onto a much denser mesh.", "The wire is a square one along an edge of the cubic cell, whose walls scatter every electron diffusely. Wires in other directions may differ: in our two tests on cubic metals, they gave up to 7% more in NiAl, and about twice as much in ReO₃.", "In our tests on 19 superconductors, which were without spin–orbit coupling, λ in PBEsol missed the value inferred from experiment by a factor of 1.4 on average.", "It's in PBEsol since we don't run r²SCAN's linear response with spin–orbit coupling.", "The remaining notes are on the crystal's structure and ground state.", "A real form can lie above another if it is made at high pressure or temperature. DFT can also misrank two forms, as r²SCAN puts rutile above anatase, and hcp Co above bcc."], "caution": "Some of these results are doubtful; see the notes after them.", "values": {"resistivity_300K_microohm_cm": 82, "resistivity_rise_300K_percent_per_K": 0.38, "resistivity_77K_microohm_cm": 12, "resistivity_of_8nm_wire_along_best_of_three_axes_300K_microohm_cm": 120, "current_weighted_mean_free_path_300K_nm": 5.6, "drude_lifetime_300K_fs": 13, "electronic_thermal_conductivity_by_wiedemann_franz_300K_W_per_m_K": 9.0, "plasma_energy_eV": 2.1, "root_mean_square_fermi_speed_1e6_m_per_s": 0.33, "states_of_both_spins_at_fermi_level_per_eV_per_atom": 0.36, "electron_phonon_coupling_lambda": 0.37, "transport_electron_phonon_coupling": 0.36, "phonon_energy_below_which_half_of_the_transport_coupling_lies_meV": 15, "phonon_energy_below_which_half_of_the_resistivity_at_77K_lies_meV": 10}, "structure": {"cell": {"a": 6.501}, "sites": [["Ba", "4a", 0.1203, 0.1203, 0.1203], ["Ir", "4a", 0.8475, 0.8475, 0.8475], ["P", "4a", 0.4029, 0.4029, 0.4029]], "relaxed_in": "r²SCAN", "starting_structure": "a calculated one from the Materials Project"}, "ground_state": {"method": "r²SCAN", "program": "dft", "energy_above_hull_meV_per_atom": 19, "magnetic_order": "none"}, "notes_on_the_results": {"notes": ["The values aren't for the structure given, but for the one to which it relaxes again in PBEsol without spin–orbit coupling, where its volume is 2.7% smaller.", "The density of states is averaged over much less than 0.1 eV, and a mean over that range differs from it.", "In μΩ cm, the resistivity is 1207 times the transport coupling, λ_tr, over the square of the plasma energy in eV, times 0.93 for how fully 300 K excites the phonons, and times 0.93 for the rest: the current favours the states that scatter least, and the bands change within kT of the Fermi level. The rise with temperature and the value at 77 K are by Ziman's formula, which at 77 K lay 10 to 80% above the full Boltzmann equation in our tests.", "The mean free path isn't scaled to the converged plasma energy, and its convergence with the mesh for the Fermi surface wasn't checked. With an eighth of the points on the mesh for the Fermi surface, the resistivity comes out 1% lower, and the wire's differs by 1%. The density of states on the mesh for the Fermi surface is 4% below the converged one, so λ is probably about as much too low. The figure that is given for the states at the Fermi level is the converged one, and not the mesh's. The phonons' own mesh wasn't refined. At q = (0.5, 0, 0) and q = (0.5, 0.5, 0.5) in the reciprocal axes of the cell that is given, where a distortion would double the primitive cell, the phonons are merely interpolated, so an instability there could be missed.", "The remaining notes are on the crystal's structure and ground state.", "The crystal lies 19 meV per atom above another structure of this formula, one built by analogy with a form of BaPdP, in space group Cmce."]}, "run_times": {"this_property": ["PBEsol single point, 2 runs (12 atoms): 4 s (32 k-points) and 14 s (432 k-points) on 4 vCPUs (AMD EPYC).", "PBEsol relaxation (12 atoms, 128 k-points, 5 steps): 15 s on 4 vCPUs (AMD EPYC).", "PBEsol+SOC DFPT electron–phonon coupling with its ground state, Boltzmann resistivity and Eliashberg equations (12 atoms, 108 k-points, 4-point q-mesh, 2,048-point fine k- and q-mesh): 91 min on 60 vCPUs (AMD EPYC).", "Together these used 91 vCPU-hours."]}}